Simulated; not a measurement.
{"formula": "Ti8CuSb2", "space_group": "C2/m", "property": "magnetic ground state among collinear orders", "method": {"name": "r²SCAN", "program": "dft", "known_error": "On metals with no moment on V to Ni or in an f shell in our tests, it told rightly whether a magnet has a net moment or is an antiferromagnet in 4 of 7, gave moments to 7 of 18 that have no magnetic order, and made weak magnets' moments several times too large. Its competing phases and elements may have used any of our builds. Put on one zero, their energies agreed within 0.13 meV per atom in nine of ten, but about one magnetic run in fifty ended in another state."}, "notes": ["The moments are spins alone, and a site's is that within a sphere whose radius is about 0.4 of its atom's shortest bond.", "A label such as Ti1 counts that element's sites, in the structure's order.", "The values with spin–orbit coupling rest on a further run, with no atom moved and the spins started along c. All the others leave it out.", "r²SCAN can give a metal moments that are too large, or that the real one lacks, and can choose the wrong order."], "caution": "Some of these results are doubtful; see the notes after them.", "values": {"magnetic_order": "antiferromagnetic", "kind_of_order_is_decided_in_this_method": true, "net_moment_μB_per_formula_unit": 0.0, "site_moments_μB": {"Ti1": [0.14, -0.14], "Ti2": [0.7, -0.7], "Ti3": [0.65, -0.65], "Ti4": [0.42, -0.42]}, "with_spin_orbit": {"sizes_of_spin_moments_μB": {"Ti": {"from": 0.13, "to": 0.7}}}, "without_it_on_the_same_k_points": {"sizes_of_spin_moments_μB": {"Ti": {"from": 0.13, "to": 0.7}}}, "list_of_orders": [{"order": "spins opposed in none of the Ti1–Ti1 pairs at 2.65 Å, all of the Ti1–Ti2 pairs at 2.73 Å, none of the Ti2–Ti3 pairs at 2.80 Å, none of the Ti1–Ti4 pairs at 2.87 Å, all of the Ti3–Ti4 pairs at 2.90 Å and all of the Ti2–Ti3 pairs at 2.94 Å", "energy_meV_per_magnetic_atom": -8.0}, {"order": "spins opposed in all of the Ti1–Ti1 pairs at 2.65 Å, all of the Ti1–Ti2 pairs at 2.73 Å, none of the Ti2–Ti3 pairs at 2.80 Å, none of the Ti1–Ti4 pairs at 2.87 Å, all of the Ti3–Ti4 pairs at 2.90 Å and all of the Ti2–Ti3 pairs at 2.94 Å", "energy_meV_per_magnetic_atom": -6.6}, {"order": "spins opposed in none of the Ti1–Ti1 pairs at 2.65 Å, none of the Ti1–Ti2 pairs at 2.73 Å, all of the Ti2–Ti3 pairs at 2.80 Å, all of the Ti1–Ti4 pairs at 2.87 Å, none of the Ti3–Ti4 pairs at 2.90 Å and none of the Ti2–Ti3 pairs at 2.94 Å", "energy_meV_per_magnetic_atom": -5.2}, {"order": "parallel spins (0.2 to 0.7 μB on Ti)", "energy_meV_per_magnetic_atom": 0}]}, "structure": {"cell": {"a": 15.376, "b": 4.574, "c": 5.389, "beta": 89.82}, "sites": [["Ti", "4i", 0.0846, 0, 0.565], ["Ti", "4i", 0.1644, 0, 0.1211], ["Ti", "4i", 0.27, 0, 0.6592], ["Ti", "4i", 0.4585, 0, 0.7307], ["Cu", "2a", 0, 0, 0], ["Sb", "4i", 0.3494, 0, 0.1867]], "relaxed_in": "r²SCAN", "starting_structure": "a calculated one from the Alexandria database"}, "ground_state": {"method": "r²SCAN", "program": "dft", "energy_above_hull_meV_per_atom": 66}, "notes_on_the_results": {"notes": ["By their coarse meshes of k-points, the list's energies can be several meV off.", "Spins are parallel out to 2.79 Å, and opposed in all of the Ti3–Ti4 pairs at 2.93 Å and in all of the Ti3–Ti3 pairs at 2.93 Å.", "This is the lowest state found from 13 collinear starts. The list's distances and energies, per magnetic atom, are from rougher runs with fewer k-points, on the structure relaxed from parallel spins. The order that ends lowest has none of Ti2–Ti3 at 2.80 Å, all of Ti3–Ti4 at 2.90 Å and all of Ti2–Ti3 at 2.94 Å opposed. With the two compared states relaxed and with the full k-points, this state lies 12.2 meV per magnetic atom below parallel spins. The list leaves out further states, from −3.6 up. The atoms that count as magnetic here are 3/4 of the Ti."]}}